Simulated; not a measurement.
{"material": "amorphous Ta₅₆Nb₄₄ oxide", "nominal_atomic_percent": {"Nb": 12.57, "O": 71.43, "Ta": 16.0}, "how_its_cells_were_made": "The learned potential PET-MAD-S 1.6 cooled 6 melts of about 98 atoms (starting temperature 3900 to 4200 K) at 86 to 93 K/ps, with its pressure corrected to DFT's, to 45% of their starting temperature, and then to 300 K in a few ps. VASP, in r²SCAN+rVV10 without spin, then relaxed each glass's atoms and volume at 0 K. Springs kept the hot anions from pairing. So fast a quench leaves more disorder than a real glass has, and the composition may really crystallise or unmix.", "cell": "Number 1 of 6. One cell's values scatter about the glass's.", "atoms_in_the_cell": {"Nb": 12, "O": 70, "Ta": 16}, "structure": {"method": "A learned potential's quench, last relaxed in r²SCAN+rVV10 by our DFT code.", "cubic_cell_side_angstrom": 11.528, "positions_angstrom": {"Nb": [[9.11, 0.58, 3.57], [9.38, 9.66, 1.46], [4.77, 0.48, 10.1], [6.0, 0.36, 2.02], [7.75, 11.18, 6.95], [7.11, 4.12, 10.5], [4.44, 10.26, 4.26], [1.89, 5.3, 9.82], [9.73, 4.54, 1.37], [10.63, 1.89, 6.51], [1.55, 8.72, 4.53], [7.78, 4.02, 4.56]], "O": [[5.74, 6.81, 6.37], [8.22, 2.18, 3.65], [0.65, 8.04, 3.08], [8.21, 11.07, 4.94], [4.39, 4.49, 1.99], [0.38, 1.66, 11.3], [5.14, 10.29, 6.06], [6.51, 5.29, 3.86], [1.22, 7.28, 5.77], [9.94, 6.05, 7.85], [9.72, 1.34, 9.69], [10.68, 6.07, 1.45], [10.49, 0.48, 2.18], [3.62, 1.78, 10.77], [2.83, 3.7, 4.32], [7.6, 9.3, 6.58], [5.51, 1.89, 8.92], [2.83, 4.52, 11.3], [1.53, 11.35, 1.41], [6.48, 3.07, 5.52], [6.26, 0.15, 11.25], [4.46, 8.07, 8.19], [10.47, 1.05, 4.85], [3.25, 8.99, 5.51], [7.84, 3.82, 8.62], [1.2, 3.6, 9.41], [2.08, 10.08, 7.62], [8.0, 5.26, 6.03], [6.38, 0.84, 6.74], [9.11, 10.82, 11.41], [10.26, 3.93, 10.91], [7.63, 11.15, 8.9], [10.92, 8.68, 0.87], [9.53, 3.44, 5.75], [1.81, 5.92, 2.19], [5.42, 3.89, 11.03], [2.21, 8.45, 0.75], [1.06, 6.03, 8.18], [3.57, 5.81, 9.11], [10.94, 3.15, 1.81], [5.43, 8.7, 3.84], [7.77, 7.73, 4.43], [9.61, 9.75, 3.44], [1.02, 2.22, 6.17], [3.17, 0.25, 4.64], [5.18, 4.4, 7.5], [8.12, 8.53, 1.33], [3.62, 10.68, 11.07], [1.14, 1.64, 3.55], [0.96, 6.46, 10.98], [2.81, 9.53, 3.19], [9.02, 1.08, 7.07], [5.74, 0.2, 3.84], [0.64, 10.15, 5.32], [6.49, 5.91, 9.42], [4.67, 10.52, 1.93], [4.08, 6.47, 4.07], [7.7, 2.35, 10.97], [9.89, 10.21, 6.64], [8.9, 4.58, 3.02], [10.55, 3.28, 8.0], [2.3, 2.56, 1.52], [0.0, 0.55, 7.81], [7.86, 11.44, 2.07], [3.78, 2.14, 6.43], [4.51, 10.93, 8.58], [10.19, 7.76, 5.75], [11.44, 8.68, 8.17], [8.05, 4.93, 0.35], [5.23, 1.96, 1.59]], "Ta": [[6.0, 6.99, 4.57], [11.12, 2.66, 9.95], [5.42, 2.52, 7.09], [2.87, 10.13, 1.17], [8.21, 0.54, 10.42], [11.44, 7.12, 7.19], [5.18, 6.16, 8.19], [2.37, 1.94, 4.96], [0.69, 7.3, 1.2], [0.55, 1.56, 1.74], [9.07, 4.48, 7.4], [8.93, 9.02, 5.18], [3.9, 9.61, 7.35], [3.81, 3.16, 0.59], [0.18, 10.36, 7.19], [3.19, 5.15, 3.16]]}}, "density": {"method": "The volume that VASP's r²SCAN+rVV10 gave after the learned potential's quench.", "known_error": "It was 4% from the measured density (root mean square) in 45 oxide glasses and dense films.", "g_per_cm3": 5.56}, "thermal_conductivity": {"method": "Calculated by the harmonic theory of Allen and Feldman, in r²SCAN+rVV10 without spin, by our plane-wave PAW DFT code. That relaxed the cell's atoms again at its volume, to 0.003 eV/Å, and found its force constants by perturbation theory, at 500 eV and Γ. They were interpolated to 4×4×4 wavevectors, with the long-ranged forces of the Born charges. A mode's diffusivity sums its couplings to the others by the heat flux, and we gave that sum's delta function a Gaussian's standard deviation of 1.1 meV, which is four spacings of the lower half of the modes. The modes have Bose–Einstein statistics, and the structure is frozen at every temperature. Anharmonicity, the long free paths of sound waves, any electrons' heat and a film's interfaces are left out.", "known_error": "It usually reads low, and it failed its check on films. For about 55 bulk oxide glasses at room temperature, it gave a median 0.8 of the measured value, and 0.65 to 1.1 for eight in ten. About a quarter of those were measured as diffusivities, which we multiplied by our own heat capacities. For 19 oxide and nitride films the median was 0.8 too, but that range was 0.5 to 1.6, and it predicted the changes between one laboratory's films no better than assuming none. In–Zn and In–Ga–Zn oxides read 0.45 to 0.75, and no oxide of Hf or Zr could be checked. Other temperatures are nearly unchecked, and the cold values can be much lower still, as Si₃N₄'s was at 100 K.", "at_300_k_w_per_m_k": 0.676, "along_x_y_and_z_at_300_k_w_per_m_k": [0.695, 0.661, 0.673], "by_temperature_w_per_m_k": {"100 K": 0.37, "150 K": 0.495, "200 K": 0.577, "250 K": 0.635, "300 K": 0.676, "400 K": 0.731, "500 K": 0.764, "600 K": 0.784}}, "dielectric_response": {"method": "Perturbation theory in r²SCAN+rVV10 by our DFT code, on a shifted 2×2×2 mesh, with the ions' part from the harmonic modes at Γ. One soft mode can dominate that part in a cell.", "known_error": "These weren't themselves checked against measurements. In 356 oxide cells both constants were a median 2% above those of a method in VASP, whose static constant erred by about 25% against measured oxides. That one was 1.6 to 1.8 times too high for five of nine films with much La or Zr, and only 0.4 to 0.6 of the four highest measured constants, those of Nb₂O₅, SrTa₂O₆, LaLuO₃ and a bismuth borate.", "electronic_dielectric_constant": 4.11, "static_dielectric_constant": 20.0, "mean_born_charges_e": {"Nb": 6.24, "O": -2.53, "Ta": 6.38}}, "run_times": ["r²SCAN+rVV10 relaxation, perturbation theory with a field and Allen–Feldman sums in our DFT code (98 atoms): 644 s on 16 vCPUs (AMD EPYC)."]}